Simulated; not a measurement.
{"formula": "Y2AgIn", "space_group": "P4/mmm", "property": "plasma frequency and Fermi velocity", "method": {"name": "r²SCAN", "program": "The DFT code and BoltzTraP2 26.3.1", "known_error": "In our tests on 28 metals, its plasma frequencies missed the measured ones by 13% in the median and were mostly too high, most of all in the magnets Fe and FeSn, at 1.7 and 2.6 times the measured."}, "notes": ["BoltzTraP2 interpolated the bands from 476 irreducible k-points. The sums over the Fermi surface are at 300 K, without spin–orbit coupling. The plasma frequency is Drude's, unscreened. All electrons are taken to have one mean free path λ, which isn't calculated. Correlations that make electrons heavier are left out."], "values": {"plasma_frequency_eV": 3.74, "rms_fermi_velocity_1e5_m_per_s": 4.55, "resistivity_times_mean_free_path_1e-16_ohm_m2": 17.3, "lowest_plasma_frequency_eV": 3.65, "highest_plasma_frequency_eV": 3.78, "resistivity_times_mean_free_path_along_best_axis_1e-16_ohm_m2": 17.1, "resistivity_times_mean_free_path_along_worst_axis_1e-16_ohm_m2": 17.5}, "structure": {"cell": {"a": 3.646, "c": 7.601}, "sites": [["Y", "2g", 0, 0, 0.2367], ["Ag", "1c", 0.5, 0.5, 0], ["In", "1d", 0.5, 0.5, 0.5]], "relaxed_in": "r²SCAN", "starting_structure": "a calculated one from the Open Quantum Materials Database"}, "ground_state": {"method": "r²SCAN", "program": "dft", "energy_above_hull_meV_per_atom": 12, "magnetic_order": "none"}, "notes_on_the_results": {"notes": ["The plasma frequency is 3.78 eV in the ab plane and 3.65 along c, with a root mean square of 3.74. On their own k-mesh, these sums have 0.65 states per eV and atom at the Fermi level.", "The resistivity times λ is 17.1 × 10⁻¹⁶ Ω m² in the ab plane and 17.5 along c, with a harmonic mean of 17.3.", "The remaining notes are on the crystal's structure and ground state.", "The crystal lies 12 meV per atom above another structure of this formula, one built by analogy with a form of Dy₂AgIn, in space group Fm-3m."]}, "run_times": {"this_property": ["r²SCAN single point with band energies, 5 runs (4 atoms, 432 k-points): from 9 s (bands at 84 k-points) to 18 s (bands at 476 k-points) on 4 vCPUs (AMD EPYC), summing to 68 s.", "BoltzTraP2, band interpolation and Boltzmann transport, 3 runs (4 atoms): from 6 s (4 bands, 84 irreducible k-points) to 7 s (5 bands, 476 irreducible k-points) on 4 vCPUs (AMD EPYC), summing to 20 s.", "Together these used 5.9 vCPU-minutes."]}}